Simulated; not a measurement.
{"material": "amorphous SiO₂/largely crystalline HfO₂ with an oxide layer of U, at 10.9×10¹⁴ cations/cm²", "family": "thinner and thicker dipole layers between amorphous silica and largely crystalline hafnia", "design": {"dopant": "U", "codopant": null, "share": 50, "cations": 12}, "added_cations_1e14_per_cm2": {"U": 10.88}, "method": "Learned potentials made this structure. NEP89 quenched the two films, and PET-MAD relaxed them, and then, with every mass set to 25 u, melted the middle of the stack at 5000 K, held it at 3200 K for 4.5 ps, cooled it to 1400 K in 9 ps and then to 100 K, and relaxed it. r²SCAN at 500 eV (PAW, Γ point, dipole correction) then relaxed it for up to 12 steps, towards 0.12 eV/Å. Atoms tagged 0 stayed where the potentials put them, and those tagged 2 moved as one body. The undoped stacks' and crystalline oxides' values were calculated beforehand in the DFT code, with the same PAW files. A threshold shift is the vacuum step of a blank, which is the same stack with a layer of HfO₂, less this stack's. The blank's layer has as many cations as this one. What HSE06 adds to the blank is taken from a blank with eight. No cell was tested for whether bonds still join the silica to the hafnia.", "check_against_measurements": "At this dose the method failed its check. With La, Al and Y, mean shifts from the blank were 0.37 V off, where predicting no shift gives 0.29, though the three came out in the measured order. From the stack with no layer, which wasn't the check's zero, they were 0.20 V off. The measured values were interpolated or scaled from other doses, and the other elements and quantities are unchecked at this one. No measured shift was compared for U.", "limits": "There is no silicon channel, gate metal or fixed charge, and the layer was put at the interface by hand. The potentials have no explicit long-range electrostatics. PET-MAD's energies favour large dipoles more than r²SCAN's do, so it probably exaggerates differences between layers. The slab's free faces can set its gap. The melt's height is fixed by an assumed volume for each oxide, which the added thickness mostly repeats.", "note": "This is one small glass. Its step scatters from glass to glass by 0.6 to 1.2 V, depending on the layer, so only the mean of many is a prediction. A state's shares are as the DFT code divides it among the atoms, and another division would give other shares.", "zero_of_the_shifts": "The blank only adds HfO₂ to HfO₂, which should shift nothing, yet its vacuum step lies 0.41 ± 0.05 V from that of the stack with no layer, for an unknown cause. So the zero of these shifts is unsure by about that much, and those from the blank were mostly more negative than the measured ones. This layer's mean shift is negative from the blank and positive from the stack with no layer, so the calculation doesn't show which way it moves a threshold.", "threshold_shift_of_all_cells_V": {"mean": -0.301, "standard_error": 0.068, "cells": 117, "mean_from_the_stack_with_no_layer": 0.096}, "r2SCAN": {"vacuum_step_hafnia_less_silica_eV": -0.822, "slab_gap_eV": 1.188, "highest_filled_state_shares": {"Si": 0.0, "O": 0.95, "Hf": 0.04, "U": 0.0}, "lowest_empty_state_shares": {"Si": 0.0, "O": 0.1, "Hf": 0.0, "U": 0.9}, "threshold_shift_V": -1.254, "largest_force_left_eV_per_angstrom": 0.108, "dopants": {"U": {"effective_coordination_number": 4.29, "oxygen_bond_angstrom": 2.001, "share_of_its_oxygens_on_Si": 0.18, "share_of_its_oxygens_on_Hf": 0.49}}, "Si_O_Si_bridges": 41, "oxygens_on_one_Si": 14, "O_O_bonds": 0}, "structure_from_the_learned_potentials": {"cell_angstrom": [10.5, 10.5, 33.0], "elements": "Si Si Si O O Si O Si O O O O O Si O Si O Si O O O Si O O Si O O O O O Si Si Si O Si Si O Si O O O O Si O Si O O O O O Si Si O O O Si Si O O O Si O O Si O O O O O O O O Hf O O O Hf O O O O O O O O O O O Hf Hf O O O O Hf O Hf Hf Hf Hf Hf O O O O Hf O Hf O Hf Hf O O O O Hf O O Hf O Hf Hf Hf O O Hf Hf O Hf Hf O O O O Hf O O O O O O O O O O O U O U O O O O O U O O U O U O O U U O U U U O O O O O U O O O O O O O O U O O O O O O O O O", "tags": "100000100111101010100010000011111100110000011010001111111110111101101000122212212212222111111221112121211212122211211122211221112212212111221221111111111111111111111111111111111111111111111111", "positions_angstrom": [[3.658, 3.477, 13.31], [4.351, 6.326, 9.02], [2.448, 8.462, 8.171], [2.838, 4.144, 6.331], [7.627, 9.33, 5.473], [5.653, 1.527, 7.92], [5.166, 0.732, 9.231], [7.677, 0.293, 6.168], [6.146, 0.677, 6.601], [9.824, 5.568, 13.066], [9.224, 1.692, 21.096], [3.581, 6.469, 10.46], [2.852, 2.608, 14.422], [7.079, 5.138, 6.273], [9.074, 1.732, 9.936], [1.261, 4.443, 6.581], [4.814, 0.918, 17.633], [0.442, 7.311, 6.522], [4.318, 9.435, 11.03], [1.574, 8.473, 6.787], [0.241, 3.421, 5.78], [9.214, 2.897, 6.096], [8.047, 3.946, 14.239], [8.537, 1.519, 5.437], [8.112, 7.9, 6.103], [5.745, 7.101, 8.862], [7.882, 7.853, 7.724], [10.353, 6.924, 7.972], [9.502, 4.556, 9.671], [8.28, 9.68, 14.749], [0.141, 5.559, 9.019], [2.086, 7.126, 10.676], [7.364, 6.705, 11.62], [0.945, 6.029, 10.34], [7.291, 6.694, 8.713], [4.309, 4.074, 7.009], [2.822, 1.03, 10.405], [9.387, 6.949, 13.772], [3.362, 9.729, 8.519], [4.557, 2.524, 7.322], [8.149, 4.062, 5.712], [8.451, 0.153, 7.585], [8.473, 1.536, 8.454], [8.255, 7.569, 12.711], [1.972, 2.078, 11.301], [7.405, 5.312, 7.865], [1.701, 8.318, 9.633], [3.285, 7.091, 8.085], [7.002, 2.208, 8.523], [9.685, 7.836, 5.669], [3.892, 10.476, 9.855], [8.662, 4.425, 12.85], [8.016, 6.805, 10.137], [5.92, 7.372, 11.605], [5.183, 2.907, 13.116], [1.627, 8.206, 13.658], [3.84, 3.176, 20.872], [2.934, 3.257, 11.873], [0.419, 9.56, 16.749], [4.376, 4.826, 8.444], [5.228, 8.738, 12.194], [10.494, 4.475, 15.661], [8.653, 9.598, 22.776], [9.812, 3.114, 10.423], [0.984, 4.418, 8.2], [0.888, 2.811, 10.366], [7.506, 3.59, 19.622], [9.368, 2.627, 7.694], [10.478, 8.156, 13.663], [7.318, 6.586, 5.539], [1.026, 5.926, 5.943], [5.529, 4.662, 6.084], [0.211, 9.789, 23.363], [3.794, 6.268, 25.741], [6.281, 1.022, 27.5], [3.794, 9.768, 25.742], [9.378, 2.922, 22.798], [6.324, 6.269, 25.543], [1.076, 6.264, 25.564], [5.26, 8.66, 19.19], [6.28, 4.52, 27.497], [3.482, 1.014, 27.561], [8.098, 6.214, 17.968], [8.721, 8.016, 27.563], [1.036, 4.515, 27.52], [6.281, 8.025, 27.493], [9.051, 2.761, 25.749], [5.17, 4.082, 21.184], [0.934, 6.194, 23.31], [4.149, 6.32, 22.936], [2.438, 0.754, 16.335], [10.38, 1.299, 23.898], [7.769, 1.661, 23.304], [6.323, 9.775, 25.539], [2.333, 6.265, 27.144], [10.144, 4.185, 18.365], [1.966, 2.281, 23.6], [1.502, 1.111, 14.464], [10.168, 1.013, 26.043], [4.073, 9.726, 23.186], [7.574, 9.766, 27.128], [2.582, 5.081, 23.326], [1.078, 9.766, 25.563], [7.586, 4.05, 22.562], [10.36, 7.892, 23.947], [2.333, 2.764, 27.143], [5.846, 5.846, 19.311], [10.166, 4.513, 26.046], [3.497, 9.55, 21.279], [7.574, 6.266, 27.13], [2.333, 9.766, 27.144], [9.05, 9.764, 25.747], [0.844, 9.555, 21.623], [8.35, 6.679, 20.819], [6.326, 2.764, 25.541], [7.723, 0.484, 21.457], [6.035, 6.424, 14.982], [4.838, 8.024, 23.912], [7.574, 2.762, 27.129], [3.481, 8.015, 27.56], [4.912, 4.518, 26.024], [7.058, 5.124, 20.899], [1.915, 8.07, 20.837], [1.078, 2.76, 25.561], [3.796, 2.767, 25.745], [7.447, 8.124, 21.989], [9.082, 0.265, 16.566], [1.989, 9.672, 14.195], [4.911, 8.019, 26.022], [4.913, 1.018, 26.023], [6.007, 1.64, 21.607], [1.037, 8.017, 27.521], [8.72, 4.512, 27.561], [6.144, 6.523, 22.156], [10.167, 8.016, 26.046], [0.408, 8.675, 19.391], [0.734, 6.598, 21.372], [4.937, 0.97, 23.924], [1.037, 1.017, 27.52], [8.723, 1.012, 27.562], [9.751, 4.211, 21.013], [9.051, 6.265, 25.751], [3.48, 4.517, 27.558], [2.453, 7.138, 18.752], [2.327, 0.352, 23.526], [2.191, 7.257, 14.889], [3.996, 5.982, 18.969], [10.458, 6.89, 17.578], [7.072, 2.379, 18.128], [4.361, 8.231, 13.464], [10.147, 1.109, 15.072], [1.237, 1.293, 12.501], [2.379, 3.682, 17.135], [2.518, 7.751, 22.971], [9.291, 5.28, 16.726], [8.825, 6.784, 15.23], [8.066, 9.152, 20.341], [6.566, 2.376, 14.581], [2.782, 4.051, 20.026], [8.522, 9.964, 12.955], [5.229, 2.9, 15.757], [7.578, 3.706, 16.795], [4.259, 6.692, 14.968], [2.194, 9.057, 16.954], [5.997, 9.573, 21.911], [3.506, 2.318, 17.394], [5.95, 2.756, 23.204], [0.303, 3.091, 19.91], [7.239, 1.116, 16.259], [4.075, 5.84, 16.917], [5.094, 4.479, 23.896], [7.695, 1.5, 13.338], [1.317, 1.876, 19.003], [9.231, 7.846, 18.946], [6.414, 9.734, 12.633], [3.742, 5.035, 13.756], [3.684, 6.653, 20.948], [0.93, 2.656, 22.018], [10.269, 4.499, 23.852], [6.775, 0.792, 19.442], [8.507, 9.098, 17.575], [3.567, 2.66, 22.401], [4.725, 10.326, 19.708], [5.009, 3.428, 18.285], [3.957, 1.703, 20.035], [3.932, 8.541, 16.544], [7.425, 5.167, 12.056], [2.004, 7.666, 12.193], [8.936, 9.933, 11.244], [9.04, 1.57, 18.051], [9.309, 3.268, 11.954], [2.854, 9.872, 18.722]]}, "structure_after_r2SCAN": {"cell_angstrom": [10.5, 10.5, 33.0], "elements": "Si Si Si O O Si O Si O O O O O Si O Si O Si O O O Si O O Si O O O O O Si Si Si O Si Si O Si O O O O Si O Si O O O O O Si Si O O O Si Si O O O Si O O Si O O O O O O O O Hf O O O Hf O O O O O O O O O O O Hf Hf O O O O Hf O Hf Hf Hf Hf Hf O O O O Hf O Hf O Hf Hf O O O O Hf O O Hf O Hf Hf Hf O O Hf Hf O Hf Hf O O O O Hf O O O O O O O O O O O U O U O O O O O U O O U O U O O U U O U U U O O O O O U O O O O O O O O U O O O O O O O O O", "tags": "100000100111101010100010000011111100110000011010001111111110111101101000122212212212222111111221112121211212122211211122211221112212212111221221111111111111111111111111111111111111111111111111", "positions_angstrom": [[3.569, 3.433, 13.433], [4.351, 6.326, 9.02], [2.448, 8.462, 8.171], [2.838, 4.144, 6.331], [7.627, 9.33, 5.473], [5.653, 1.527, 7.92], [5.198, 0.7, 9.224], [7.677, 0.293, 6.168], [6.146, 0.677, 6.601], [9.928, 5.5, 13.046], [9.302, 1.394, 21.097], [3.582, 6.469, 10.464], [2.708, 2.581, 14.512], [7.079, 5.138, 6.273], [9.091, 1.697, 9.927], [1.261, 4.443, 6.581], [4.846, 0.809, 17.778], [0.442, 7.311, 6.522], [4.385, 9.343, 10.998], [1.574, 8.473, 6.787], [0.241, 3.421, 5.78], [9.214, 2.897, 6.096], [8.13, 3.924, 14.229], [8.537, 1.519, 5.437], [8.112, 7.9, 6.103], [5.745, 7.101, 8.862], [7.882, 7.853, 7.724], [10.353, 6.924, 7.972], [9.542, 4.509, 9.714], [7.996, 9.436, 14.89], [0.142, 5.549, 9.029], [2.09, 7.126, 10.684], [7.44, 6.653, 11.622], [0.948, 6.032, 10.346], [7.291, 6.694, 8.713], [4.309, 4.074, 7.009], [2.908, 0.979, 10.476], [9.449, 6.854, 13.784], [3.362, 9.729, 8.519], [4.557, 2.524, 7.322], [8.149, 4.062, 5.712], [8.451, 0.153, 7.585], [8.473, 1.536, 8.454], [8.33, 7.502, 12.728], [2.02, 2.015, 11.34], [7.405, 5.312, 7.865], [1.715, 8.322, 9.645], [3.285, 7.091, 8.085], [7.002, 2.208, 8.523], [9.685, 7.836, 5.669], [3.943, 10.427, 9.861], [8.763, 4.368, 12.817], [8.051, 6.8, 10.124], [5.96, 7.242, 11.62], [5.124, 2.902, 13.336], [1.648, 8.153, 13.698], [3.848, 2.893, 21.014], [2.939, 3.205, 11.955], [0.415, 9.459, 16.846], [4.376, 4.826, 8.444], [5.31, 8.648, 12.151], [10.497, 4.156, 15.692], [8.729, 9.256, 22.797], [9.863, 3.049, 10.427], [0.984, 4.418, 8.2], [0.937, 2.719, 10.376], [7.514, 3.26, 19.603], [9.368, 2.627, 7.694], [10.503, 8.104, 13.757], [7.318, 6.586, 5.539], [1.026, 5.926, 5.943], [5.529, 4.662, 6.084], [0.276, 9.41, 23.43], [3.902, 5.869, 25.807], [6.39, 0.623, 27.566], [3.902, 9.369, 25.809], [9.45, 2.58, 22.849], [6.432, 5.87, 25.609], [1.185, 5.865, 25.63], [5.277, 8.462, 19.178], [6.389, 4.121, 27.564], [3.59, 0.615, 27.627], [8.143, 5.998, 17.958], [8.829, 7.617, 27.63], [1.144, 4.116, 27.586], [6.389, 7.626, 27.559], [9.159, 2.362, 25.815], [5.187, 3.799, 21.257], [1.044, 5.816, 23.397], [4.279, 5.951, 22.988], [2.384, 0.668, 16.394], [10.459, 0.947, 23.928], [7.856, 1.286, 23.334], [6.431, 9.376, 25.605], [2.441, 5.866, 27.21], [10.178, 3.971, 18.432], [1.995, 1.905, 23.666], [1.444, 1.017, 14.486], [10.277, 0.614, 26.11], [4.075, 9.317, 23.285], [7.682, 9.367, 27.194], [2.703, 4.745, 23.362], [1.186, 9.367, 25.629], [7.633, 3.663, 22.591], [10.453, 7.507, 24.0], [2.441, 2.365, 27.21], [5.905, 5.655, 19.429], [10.274, 4.114, 26.112], [3.577, 9.239, 21.322], [7.682, 5.867, 27.197], [2.441, 9.366, 27.21], [9.158, 9.365, 25.813], [0.927, 9.15, 21.708], [8.397, 6.359, 20.801], [6.434, 2.365, 25.607], [7.82, 0.163, 21.47], [6.05, 6.163, 14.787], [4.974, 7.659, 23.961], [7.682, 2.364, 27.196], [3.589, 7.616, 27.626], [5.02, 4.119, 26.09], [7.12, 4.8, 20.95], [2.014, 7.69, 20.893], [1.186, 2.361, 25.628], [3.905, 2.368, 25.811], [7.527, 7.795, 22.01], [8.983, -0.061, 16.562], [2.041, 9.613, 14.252], [5.019, 7.62, 26.088], [5.022, 0.619, 26.09], [6.06, 1.292, 21.629], [1.145, 7.618, 27.587], [8.828, 4.114, 27.628], [6.276, 6.164, 22.236], [10.275, 7.617, 26.112], [0.528, 8.331, 19.422], [0.85, 6.231, 21.453], [5.011, 0.551, 23.973], [1.146, 0.618, 27.587], [8.832, 0.613, 27.628], [9.75, 3.921, 21.092], [9.159, 5.866, 25.818], [3.588, 4.118, 27.625], [2.628, 6.889, 18.82], [2.376, -0.017, 23.597], [2.223, 7.213, 14.933], [4.047, 5.561, 19.002], [10.498, 6.629, 17.62], [7.044, 2.071, 18.145], [4.48, 8.191, 13.481], [10.003, 0.637, 14.877], [1.3, 1.216, 12.543], [2.527, 3.73, 17.416], [2.667, 7.427, 23.039], [9.315, 5.029, 16.729], [8.944, 6.588, 15.25], [8.238, 8.832, 20.35], [6.575, 2.56, 14.775], [2.732, 3.754, 20.211], [8.531, 9.966, 13.2], [5.101, 2.744, 15.942], [7.52, 3.476, 16.744], [4.321, 6.645, 14.976], [2.216, 8.98, 16.96], [6.112, 9.22, 21.836], [3.456, 2.178, 17.591], [6.024, 2.353, 23.291], [0.352, 2.859, 19.961], [7.138, 0.958, 16.33], [4.288, 5.859, 16.915], [5.207, 4.1, 23.954], [7.527, 1.447, 13.545], [1.377, 1.689, 18.95], [9.307, 7.57, 18.983], [6.549, 9.621, 12.488], [3.637, 4.999, 13.855], [3.79, 6.301, 20.992], [0.993, 2.349, 22.048], [10.388, 4.108, 23.905], [6.852, 0.457, 19.47], [8.499, 8.855, 17.634], [3.638, 2.305, 22.521], [4.784, 10.084, 19.816], [4.926, 3.388, 18.444], [3.968, 1.48, 20.107], [3.952, 8.563, 16.474], [7.536, 5.103, 12.022], [2.014, 7.651, 12.218], [9.283, 10.15, 11.619], [9.01, 1.32, 17.995], [9.382, 3.166, 11.978], [2.9, 9.709, 18.712]]}, "run_times": ["melt and quench of 2 cells with the learned potential PET-MAD, 64 runs (192 atoms): 3,184 to 7,906 s each on 4 vCPUs (AMD EPYC, Intel Xeon).", "r²SCAN relaxation, 128 runs (192 atoms): 1,016 to 10,690 s each on 16 vCPUs (AMD EPYC, Intel Xeon).", "HSE06 single point, 4 runs (192 atoms): 844 to 1,442 s each on 16 vCPUs (AMD EPYC)."]}